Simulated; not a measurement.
{"formula": "YNiSb", "space_group": "F-43m", "property": "an insulator's quasiparticle gap, as photoemission measures it", "method": {"name": "G₀W₀, starting from the crystal as relaxed in r²SCAN", "program": "dft", "settings": {"start": "HSE06"}, "as_run": ["G₀W₀ from HSE06, by the DFT code, on the structure that r²SCAN relaxed in the DFT code, with the screening's full dependence on frequency and without spin–orbit coupling or phonons."], "by_quantity": ["band gap, least direct gap: G₀W₀ from HSE06"], "in_general": "One step of many-body perturbation theory corrects a starting functional's band edges for screened exchange and correlation. Excitons, phonons and spin–orbit coupling, which usually lower absorption edges, are left out. Started from r²SCAN it averaged 0.1 eV above 24 simple solids' measured gaps, and started from HSE06 0.3, scattering by 0.2. Those tests extrapolated the basis, where this calculation takes the DFT code's correction for it, and their errors needn't hold where compact d or f levels form a band edge. The DFT code calculates the quasiparticle levels. Our own scripts extrapolate them in k-points, apply the DFT code's correction for the incomplete basis, interpolate the corrections onto the crystal's denser bands, and for heavy atoms may estimate spin–orbit coupling from its effect in r²SCAN."}, "notes": ["G₀W₀ from HSE06, by the DFT code, on the structure that r²SCAN relaxed in the DFT code, with the screening's full dependence on frequency and without spin–orbit coupling or phonons."], "caution": "Some of these results are doubtful; see the notes after them.", "structure": {"cell": {"a": 6.33}, "sites": [["Y", "4a", 0, 0, 0], ["Ni", "4c", 0.25, 0.25, 0.25], ["Sb", "4b", 0.5, 0.5, 0.5]], "relaxed_in": "r²SCAN", "starting_structure": "a measured one from the Crystallography Open Database"}, "values": {"band_gap_by_G₀W₀_from_HSE06_in_eV": 0.65, "least_direct_gap_by_G₀W₀_from_HSE06_in_eV": 1.54, "excess_of_the_least_direct_gap_over_the_band_gap_by_G₀W₀_from_HSE06_in_eV": 0.89}, "notes_on_the_results": {"notes": ["Band gap by G₀W₀: 0.65 eV, indirect, from Γ to X. The least direct gap is 1.54 eV, at a point near k = (0.13, 0.04, 0.01). Here k is in the reciprocal axes of the conventional cell.", "In HSE06, G₀W₀'s two edge states lie 0.44 eV apart. With bare exact exchange in place of HSE06's exchange and correlation they would lie 2.6 eV apart, so screening takes back 1.9 eV. The quasiparticles' weights Z are 0.78 at the top and 0.75 at the bottom.", "Convergence: 216 k-points, with the screening and the empty bands cut off at 100 eV, give an unconverged 0.96 eV between the final edge states. Extrapolating the mesh, from 128 and 216 points, changes that by −0.01 eV. The DFT code's own correction for the incomplete basis, taken from two further runs on that finer mesh, one without it and one with it and with the program's own choice of bands and screening cutoff, changes those states' separation by −0.31 eV. The numerical error is about ±0.25 eV, mostly from the basis. That error's share from the basis isn't measured for this crystal, but is taken as 40% of the correction, and at least 0.25 eV.", "The compact d levels of Ni converge very slowly with the basis in GW, so where they form a band edge, the gap rests on the DFT code's correction for that basis, and may be off by a few tenths of an eV. If the gap lies between d levels of Ni, it is among the least sure in GW, and two starts can differ by over 0.5 eV. Spin–orbit coupling narrows r²SCAN's gap by 0.04 eV."], "on_the_method": {"caveats": ["The compact d levels of Ni converge very slowly with the basis in GW, so where they form a band edge, the gap rests on the DFT code's correction for that basis, and may be off by a few tenths of an eV.", "The numerical error is about ±0.25 eV, mostly from the basis. That error's share from the basis isn't measured for this crystal, but is taken as 40% of the correction, and at least 0.25 eV."], "uncertainty_of_the_calculation": {"band gap": "0.25 eV"}}}, "run_times": {"this_calculation": ["G₀W₀@HSE06 quasiparticle energies with their ground state, 2 runs (3 atoms, 166 bands, 100 eV screening cutoff): 1.9 min (128 k-points) and 2.3 min (6×6×6 k-mesh) on 4 vCPUs.", "G₀W₀@HSE06 quasiparticle energies without the basis correction, with their ground state (3 atoms, 6×6×6 k-mesh, 166 bands, 100 eV screening cutoff): 32 s on 4 vCPUs (Intel Xeon).", "G₀W₀@HSE06 quasiparticle energies with the basis correction, with their ground state (3 atoms, 6×6×6 k-mesh, 121 bands, 100 eV screening cutoff): 32 s on 4 vCPUs (Intel Xeon).", "r²SCAN single point with band energies, 2 runs (3 atoms, 7×7×7 k-mesh): 2 s (bands at 18 k-points) and 2 s (bands at 3 k-points) on 4 vCPUs (AMD EPYC).", "r²SCAN+SOC single point with band energies (3 atoms, 6×6×6 k-mesh, with a search for the band edges over many further k-points): 23 s on 4 vCPUs (Intel Xeon).", "Together these used 23 vCPU-minutes."]}}